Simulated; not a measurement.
{"formula": "HgSbAs", "space_group": "R3m", "property": "Mössbauer parameters", "of": {"nucleus": "121Sb"}, "method": {"name": "r²SCAN+rVV10", "program": "dft", "known_error": "In our tests its isomer shifts missed 16 measured ones by 0.5 mm/s on average, and its quadrupole couplings missed 83 measured ones of various elements, three of them Sb's, by 10% in the median."}, "notes": ["The parameters are for atoms at rest. The coupling is eQVzz, for a tabulated quadrupole moment Q of −543 mb (Stone, IAEA, INDC(NDS)-0833, 2021).", "The isomer shift is against InSb, from the density at the nucleus by a straight line that is fitted to measured shifts. In our tests that line put InSb itself at +0.47 mm/s, and not at zero. How well it ranks similar crystals hasn't been tested.", "Spin–orbit coupling is left out, which can move the gradients at and beside Hg and Sb. In our tests it moved some heavy elements' by next to nothing, and Bi's in Bi₂Se₃ by over half."], "caution": "The crystal's structure or ground state is in some doubt; see the notes after the results.", "values": {"sites": {"Sb": {"isomer_shift_mm_per_s": -2.82, "quadrupole_coupling_mm_per_s": 4.76, "Vzz_1e21_V_per_m2": -10.9, "asymmetry": 0, "Vzz_axis": "along c"}}}, "structure": {"cell": {"a": 3.865, "c": 19.98}, "sites": [["Hg", "3a", 0, 0, 0], ["Sb", "3a", 0, 0, 0.4699], ["As", "3a", 0, 0, 0.2113]], "relaxed_in": "r²SCAN+rVV10", "starting_structure": "a calculated one from the Alexandria database"}, "ground_state": {"method": "r²SCAN+rVV10", "program": "dft", "energy_above_hull_meV_per_atom": 75, "magnetic_order": "none"}, "notes_on_the_results": {"notes": ["By Löwdin's projections, Sb's valence shell holds 1.80 s and 3.06 p electrons, of which the p orbital along the axis of Vzz holds 1.16 electrons, and the two across it 0.95 each on average. These counts move charge from anions to cations, so they compare only between sites with like neighbours, and to about 0.03 electron. They can explain a change of tens of percent in a gradient, but no smaller one. In a few test crystals an s electron was worth about −19 mm/s of shift, and a p electron +1.", "The remaining notes are on the crystal's structure and ground state.", "The crystal's strongest bonds, judged by their lengths, formed layers before its relaxation, and now form a three-dimensional network."]}, "run_times": {"this_property": ["r²SCAN+rVV10 single point with electric field gradients, 2 runs (3 atoms): 10 s (5,324 k-points) and 28 s (13,500 k-points) on 16 vCPUs (AMD EPYC).", "r²SCAN+rVV10 single point (3 atoms, 2,916 k-points): 17 s on 4 vCPUs (AMD EPYC).", "Together these used 11 vCPU-minutes."]}}